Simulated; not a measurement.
{"formula": "Y6As3TeSe2", "space_group": "C2/m", "property": "orbital make-up of the electronic states", "method": {"name": "r²SCAN+rVV10, with Löwdin's projections of the states", "program": "our DFT code", "known_error": "In our tests on 61 crystals, our DFT code and VASP agreed within 0.05 eV on a centre and 1 point on a share nine times in ten, but another choice of orbitals often changes a share by 10 to 60% of itself, and typically moves a centre by 0.1 eV, or by 0.3 for an early metal's d and 0.7 for a metal's p."}, "notes": ["Our DFT code projects the states on free atoms' orbitals, made orthogonal by Löwdin's method, and our own script averages over energy, so counts and shares are approximate.", "A shell's centre is the mean energy of the middle 80% of its filled states, over all its element's atoms, and its marks are the means around their 10% and 90% points. Its count includes its share of the bonds, so a formally empty shell has one too.", "Energies are from the Fermi level, and states are counted down to −17 eV. A shell may have gaps between its marks, so its centre is a mean and needn't be a level. Weight in a distant band can pull a mark far out, and the centre too.", "Densities of states are of both spins, and are converged to about 5%, except beside narrow peaks and in dips. Those at the Fermi level are averaged over about 0.1 eV, so beside a steep edge they take in its tail.", "The rest of the states lies in shells that aren't named, such as most elements' outer s, or in no orbital, as between the atoms. Most metals' empty p shells aren't projected on, so their neighbours' counts and shares take in part of that weight.", "The d shell of Y is wide enough to take in part of the neighbours' states, so its weight in the filled states and at the Fermi level can be too high.", "These states are calculated without spin–orbit coupling, which would split Se 4p and Te 5p."], "values": {"filled_shells": {"Y 4d": {"electrons_per_atom": 2.1, "centre_eV": null, "lower_mark_eV": null, "upper_mark_eV": -0.4}, "As 4s": {"electrons_per_atom": 1.5, "centre_eV": -11.49, "lower_mark_eV": -11.7, "upper_mark_eV": -11.1}, "As 4p": {"electrons_per_atom": 3.9, "centre_eV": -3.38, "lower_mark_eV": -4.8, "upper_mark_eV": -2.6}, "Te 5s": {"electrons_per_atom": 1.6, "centre_eV": -12.79, "lower_mark_eV": -13.0, "upper_mark_eV": -12.1}, "Te 5p": {"electrons_per_atom": 4.5, "centre_eV": -4.37, "lower_mark_eV": -5.6, "upper_mark_eV": -2.9}, "Se 4p": {"electrons_per_atom": 4.7, "centre_eV": -4.79, "lower_mark_eV": -5.8, "upper_mark_eV": -3.5}}, "states_at_the_fermi_level_per_eV_per_atom": 0.35, "mean_states_per_eV_per_atom_in_ranges_from_the_fermi_level": {"−1.5 to 0 eV": 0.17, "−0.3 to 0 eV": 0.31, "0 to 0.3 eV": 0.34, "0 to 1.5 eV": 0.52}, "shares_at_the_fermi_level_percent": {"Y 4d": 84, "As 4p": 5, "Se 4p": 4, "Te 5p": 2, "the rest": 5}, "states_at_the_fermi_level_per_eV_per_atom_of_its_element": {"Y 4d": 0.58, "As 4s": 0.004, "As 4p": 0.069, "Te 5s": 0.003, "Te 5p": 0.089, "Se 4p": 0.074}}, "structure": {"cell": {"a": 18.063, "b": 4.117, "c": 8.308, "beta": 103.89}, "sites": [["Y", "4i", 0.1642, 0, 0.0909], ["Y", "4i", 0.1746, 0, 0.5781], ["Y", "4i", 0.4978, 0, 0.7699], ["As", "2a", 0, 0, 0], ["As", "4i", 0.335, 0, 0.668], ["Te", "2c", 0, 0, 0.5], ["Se", "4i", 0.3324, 0, 0.1656]], "relaxed_in": "r²SCAN+rVV10", "starting_structure": "a calculated one from the Alexandria database"}, "ground_state": {"method": "r²SCAN+rVV10", "program": "our DFT code", "energy_above_hull_meV_per_atom": 17, "magnetic_order": "none"}, "notes_on_the_results": {"notes": ["Part of Y 4d lies far down, among the s bands, which pull its lower mark down to −9.7 eV, and can pull its centre too, which comes out at −3.69 eV, so neither is given as a value.", "Within 1.5 eV of the Fermi level the density of states, per eV and atom and averaged over about 0.1 eV, is highest (0.82) at the upper end of that range. Within 1.5 eV of the Fermi level it is lowest (0.009) at the lower end of that range."]}, "run_times": {"this_property": ["Our DFT code, r²SCAN+rVV10 single point with density of states (12 atoms, 405 k-points, 2,048-point k-mesh for the density of states): 3.1 min on 16 vCPUs (AMD EPYC)."]}}